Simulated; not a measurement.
{"material": "amorphous Bi₃₉Ta₃₃Hf₂₈ oxide", "nominal_atomic_percent": {"Bi": 13.13, "Hf": 9.43, "O": 66.33, "Ta": 11.11}, "how_its_cells_were_made": "The learned potential PET-MAD-S 1.6 cooled 6 melts of about 99 atoms (starting temperature 4400 to 4500 K) at 97 to 99 K/ps, with its pressure corrected to DFT's, to 45% of their starting temperature, and then to 300 K in a few ps. VASP, in r²SCAN+rVV10 without spin, then relaxed each glass's atoms and volume at 0 K. Springs kept the hot anions from pairing. So fast a quench leaves more disorder than a real glass has, and the composition may really crystallise or unmix.", "cell": "Number 4 of 6. One cell's values scatter about the glass's.", "atoms_in_the_cell": {"Bi": 13, "Hf": 9, "O": 65, "Ta": 11}, "structure": {"method": "A learned potential's quench, last relaxed in r²SCAN+rVV10 by our DFT code.", "cubic_cell_side_angstrom": 11.253, "positions_angstrom": {"Bi": [[9.97, 6.03, 5.56], [10.5, 1.97, 1.14], [6.89, 2.46, 11.24], [7.13, 0.6, 3.64], [5.09, 5.47, 10.02], [2.84, 9.41, 3.96], [9.38, 8.64, 8.49], [3.11, 4.08, 7.43], [1.27, 1.54, 4.33], [0.99, 4.99, 2.23], [7.03, 7.23, 3.37], [9.63, 9.59, 4.39], [1.54, 7.59, 10.21]], "Hf": [[1.02, 10.32, 1.44], [6.01, 6.46, 6.52], [0.81, 9.84, 6.89], [4.43, 9.0, 11.06], [3.49, 8.02, 7.5], [2.31, 6.31, 5.24], [6.42, 2.26, 7.45], [6.3, 9.69, 6.58], [5.13, 4.03, 4.14]], "O": [[6.41, 5.62, 4.72], [1.18, 10.82, 5.11], [1.92, 8.36, 5.82], [2.28, 9.32, 11.23], [8.11, 5.58, 2.41], [5.07, 11.15, 3.52], [2.24, 6.07, 7.28], [3.07, 1.39, 5.92], [4.94, 3.45, 11.04], [0.48, 5.82, 4.48], [2.58, 6.27, 0.72], [4.02, 2.59, 3.07], [4.09, 9.86, 6.69], [9.74, 6.11, 9.91], [7.87, 6.26, 7.57], [8.84, 1.83, 2.53], [3.63, 7.6, 9.59], [1.08, 9.02, 2.89], [5.62, 8.04, 7.78], [10.3, 8.98, 6.37], [6.07, 1.17, 1.48], [8.95, 3.95, 0.92], [4.94, 5.16, 7.72], [10.44, 1.96, 9.12], [2.91, 7.09, 3.47], [10.94, 10.01, 8.97], [0.11, 0.62, 2.54], [10.8, 6.01, 1.11], [4.91, 5.39, 2.55], [7.93, 10.04, 2.63], [9.07, 4.39, 4.68], [1.72, 3.31, 0.78], [7.85, 10.4, 5.29], [11.01, 0.5, 7.22], [4.07, 8.78, 1.86], [7.65, 10.03, 8.07], [7.22, 3.67, 8.71], [10.8, 3.49, 2.71], [8.36, 7.66, 1.09], [8.2, 9.04, 10.22], [2.1, 11.14, 8.11], [6.66, 8.11, 5.42], [5.03, 10.21, 9.41], [3.64, 1.2, 0.3], [6.7, 1.17, 9.43], [4.43, 2.04, 8.26], [10.35, 9.64, 1.04], [9.06, 7.5, 4.19], [6.25, 9.77, 0.3], [4.19, 7.06, 5.86], [2.63, 11.25, 2.45], [8.32, 1.82, 6.74], [6.84, 3.26, 3.26], [0.57, 0.32, 11.03], [7.5, 5.39, 10.55], [5.71, 3.2, 5.89], [1.88, 2.07, 9.42], [9.82, 4.12, 7.74], [1.65, 8.55, 8.27], [11.13, 2.59, 5.67], [8.24, 0.08, 11.22], [5.75, 0.44, 6.72], [3.07, 4.47, 9.66], [3.31, 4.58, 5.03], [5.19, 7.18, 0.36]], "Ta": [[0.52, 0.62, 9.21], [3.79, 0.51, 7.3], [8.98, 5.91, 0.56], [4.27, 1.0, 2.18], [3.93, 6.82, 1.85], [8.53, 9.61, 0.86], [10.06, 2.21, 7.16], [6.87, 10.57, 9.85], [2.96, 2.82, 10.76], [8.52, 5.06, 8.81], [8.63, 3.76, 2.97]]}}, "density": {"method": "The volume that VASP's r²SCAN+rVV10 gave after the learned potential's quench.", "known_error": "It was 4% from the measured density (root mean square) in 45 oxide glasses and dense films.", "g_per_cm3": 8.57}, "thermal_conductivity": {"method": "Calculated by the harmonic theory of Allen and Feldman, in r²SCAN+rVV10 without spin, by our plane-wave PAW DFT code. That relaxed the cell's atoms again at its volume, to 0.003 eV/Å, and found its force constants by perturbation theory, at 500 eV and Γ. They were interpolated to 4×4×4 wavevectors, with the long-ranged forces of the Born charges. A mode's diffusivity sums its couplings to the others by the heat flux, and we gave that sum's delta function a Gaussian's standard deviation of 0.99 meV, which is four spacings of the lower half of the modes. The modes have Bose–Einstein statistics, and the structure is frozen at every temperature. Anharmonicity, the long free paths of sound waves, any electrons' heat and a film's interfaces are left out.", "known_error": "It usually reads low, and it failed its check on films. For about 55 bulk oxide glasses at room temperature, it gave a median 0.8 of the measured value, and 0.65 to 1.1 for eight in ten. About a quarter of those were measured as diffusivities, which we multiplied by our own heat capacities. For 19 oxide and nitride films the median was 0.8 too, but that range was 0.5 to 1.6, and it predicted the changes between one laboratory's films no better than assuming none. In–Zn and In–Ga–Zn oxides read 0.45 to 0.75, and no oxide of Hf or Zr could be checked. Other temperatures are nearly unchecked, and the cold values can be much lower still, as Si₃N₄'s was at 100 K.", "at_300_k_w_per_m_k": 0.591, "along_x_y_and_z_at_300_k_w_per_m_k": [0.583, 0.588, 0.603], "by_temperature_w_per_m_k": {"100 K": 0.307, "150 K": 0.411, "200 K": 0.491, "250 K": 0.549, "300 K": 0.591, "400 K": 0.645, "500 K": 0.675, "600 K": 0.693}}, "dielectric_response": {"method": "Perturbation theory in r²SCAN+rVV10 by our DFT code, on a shifted 2×2×2 mesh, with the ions' part from the harmonic modes at Γ. One soft mode can dominate that part in a cell.", "known_error": "These weren't themselves checked against measurements. In 356 oxide cells both constants were a median 2% above those of a method in VASP, whose static constant erred by about 25% against measured oxides. That one was 1.6 to 1.8 times too high for five of nine films with much La or Zr, and only 0.4 to 0.6 of the four highest measured constants, those of Nb₂O₅, SrTa₂O₆, LaLuO₃ and a bismuth borate.", "electronic_dielectric_constant": 4.67, "static_dielectric_constant": 22.5, "mean_born_charges_e": {"Bi": 4.24, "Hf": 5.3, "O": -2.55, "Ta": 5.7}}, "run_times": ["r²SCAN+rVV10 relaxation, perturbation theory with a field and Allen–Feldman sums in our DFT code (98 atoms): 747 s on 16 vCPUs (AMD EPYC)."]}